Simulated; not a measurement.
{"formula": "Mo2Co3Ir3", "space_group": "Amm2", "property": "magnetic ground state among collinear orders", "method": {"name": "r²SCAN", "program": "dft", "known_error": "On metals of V to Ni other than oxides and halides in our tests, it told rightly whether a magnet has a net moment or is an antiferromagnet in 82 of 96, made strong magnets' net moments 14% too large on average, and gave moments to 13 of 22 that have no magnetic order. Its competing phases and elements may have used any of our builds. Put on one zero, their energies agreed within 0.13 meV per atom in nine of ten, but about one magnetic run in fifty ended in another state."}, "notes": ["The moments are spins alone, and a site's is that within a sphere whose radius is about 0.4 of its atom's shortest bond.", "A label such as Mo2 counts that element's sites, in the structure's order.", "The values with spin–orbit coupling rest on a further run, with no atom moved and the spins started along c. All the others leave it out.", "r²SCAN puts the magnetic metals Cr, Fe and Co too low in energy beside many of their compounds, so one that has been made can seem unstable, most of all where that element is among its competing phases.", "Plain r²SCAN's moments in the antiferromagnetic metals that we tested were about right where the measured ones are large, but 1 to 2 μB too high where those are about 2 μB or less. Plain r²SCAN also gives moments, small or large, to many metals that have no magnetic order."], "caution": "Some of these results are doubtful; see the notes after them.", "values": {"magnetic_order": "antiferromagnetic", "kind_of_order_is_decided_in_this_method": true, "net_moment_μB_per_formula_unit": 0.0, "site_moments_μB": {"Mo2": [0.05, -0.05], "Co1": [1.44, -1.44], "Co2": [1.53, -1.53]}, "with_spin_orbit": {"sizes_of_spin_moments_μB": {"Co": {"from": 1.42, "to": 1.53}}}, "without_it_on_the_same_k_points": {"sizes_of_spin_moments_μB": {"Co": 1.5}}, "list_of_orders": [{"order": "the ground state's order (spins opposed in none of the Co2–Co2 pairs at 2.61 Å, none of the Co1–Co2 pairs at 2.61 Å, none of the Co2–Co2 pairs at 2.77 Å and all at 4.58 Å)", "energy_meV_per_magnetic_atom": -27}, {"order": "parallel spins", "energy_meV_per_magnetic_atom": 0}, {"order": "spins opposed in none of the Co2–Co2 pairs at 2.61 Å, none of the Co1–Co2 pairs at 2.61 Å, all of the Co2–Co2 pairs at 2.77 Å and half at 4.58 Å", "energy_meV_per_magnetic_atom": 11.1}, {"order": "spins opposed in all of the Co2–Co2 pairs at 2.61 Å, half of the Co1–Co2 pairs at 2.61 Å, none of the Co2–Co2 pairs at 2.77 Å and half at 4.58 Å", "energy_meV_per_magnetic_atom": 47}]}, "structure": {"cell": {"a": 4.289, "b": 5.391, "c": 9.15}, "sites": [["Mo", "2a", 0, 0, 0], ["Mo", "2b", 0.5, 0, 0.3319], ["Co", "2a", 0, 0, 0.4942], ["Co", "4e", 0.5, 0.2436, 0.576], ["Ir", "2b", 0.5, 0, 0.8295], ["Ir", "4d", 0, 0.247, 0.7398]], "relaxed_in": "r²SCAN", "starting_structure": "a calculated one from the Open Quantum Materials Database"}, "ground_state": {"method": "r²SCAN", "program": "dft", "energy_above_hull_meV_per_atom": 81}, "notes_on_the_results": {"notes": ["By their coarse meshes of k-points, the list's energies can be several meV off.", "Spins are parallel out to 4.29 Å, and opposed in all of the Co2–Co2 pairs at 4.58 Å and in all of the Co1–Co2 pairs at 4.60 Å.", "This is the lowest state found from 13 collinear starts. The list's distances and energies, per Co, are from rougher runs with fewer k-points, on the structure relaxed from parallel spins. With the two compared states relaxed and with the full k-points, this state lies 29 meV per Co below parallel spins. The list leaves out further states, from +27 up."]}}